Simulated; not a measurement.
{"title": "CH₂* → CH* + H*, bridging the two atoms of one dimer (Ge and Ge) on Si(001)-2×1, with its top layer of Ge", "sort": "decomposition of an adsorbed fragment", "process": "epitaxy on Si from the vapour, or its doping, pretreatment or contamination", "equation": "CH₂* → CH* + H*", "surface": "Si(001)-2×1, with its top layer of Ge: rows of dimers, eight to a cell. It is clean but for the reacting site. The site is the two atoms of one dimer (Ge and Ge), which the group bridges. In the equation, * marks a group on the surface.", "series": [{"series": "decomposition of an adsorbed fragment, as the reaction changes (crystal: Si; face: (001)-2×1; cover of the other sites: none; top layers: with its top layer of Ge; bridging the two atoms of one dimer (Ge and Ge))", "what_changes": "the reaction", "here": "CH₂* → CH* + H*"}, {"series": "decomposition of an adsorbed fragment, as the top layers change (reaction: CH₂* → CH* + H*; crystal: Si; face: (001)-2×1; cover of the other sites: none; site: the two atoms of one dimer, bridged)", "what_changes": "the top layers", "here": "with its top layer of Ge, bridging the two atoms of one dimer (Ge and Ge)"}, {"series": "decomposition of an adsorbed fragment, as the site changes (reaction: CH₂* → CH* + H*; crystal: Si; face: (001)-2×1; cover of the other sites: none; top layers: with its top layer of Ge)", "what_changes": "the site", "here": "bridging the two atoms of one dimer (Ge and Ge)"}], "method": {"slab": "The slab has 7 atomic layers, and was built at the bulk's r²SCAN+rVV10 lattice constants. Its lowest two layers are held, as is the underside's ending of H. The top's reconstruction and cover were chosen, and weren't tested against others. For this record DFT relaxed all but the 64 held atoms of the slab's 147 (Ge₁₆Si₉₆CH₃₄), in a periodic cell of 15.37 by 15.37 Å at 90° (2.36 nm²) that is 25 Å high. Any DFT that went into making the slab beforehand, as for its lattice constants, was done in our DFT code, another plane-wave PAW code.", "dft": "Plane-wave PAW DFT in VASP 6.6.1, with a cutoff of 500 eV, the single k-point (0.25, 0.25), Gaussian smearing of 0.02 eV and a dipole correction. The PAW datasets are VASP's C_GW_new, Ge_d, H_GW and Si, whose projectors are applied in real space on slabs. Structures were converged on r²SCAN+rVV10's own forces, to 0.03 eV/Å unless a doubt says otherwise, by our optimiser, in which a learned potential only chooses the next point. Each energy is then a single point from a fresh start, with its total moment held at a whole number. Where a closed shell on a slab had orbitals that polarise easily, or a narrow gap, a start with opposed moments was tried too, and a triplet if that won, if the gap was narrow or, in r²SCAN+rVV10, if one atom had filled and empty levels close together. A molecule with a small gap was tried at other total moments. Other methods began from r²SCAN+rVV10's moments, and on a slab kept an open shell's total. The lowest state is given, and that search can miss a lower one. The values in HSE06-D3(BJ), rev-vdW-DF2 and RPBE are such single points on r²SCAN+rVV10's structures, and not those methods' own minima or saddles. RPBE has no dispersion term, so can put a state that dispersion binds, as it does a large adsorbed molecule, far too high. Short launches in RPBE start each run, seed its spins, and print the charges of r²SCAN+rVV10's orbitals, which they then hold still. Their energies and forces, of which VASP can warn, aren't used.", "search": "Paths were searched with the potential PET-MAD (PET-MAD-S 1.6, learned from r²SCAN without spin), with D3(BJ) added. From 4 choices of reacting atoms it relaxed 99 poses with the bonds half made, tried to climb from 5 of them to saddles, and drove the bonds from 10 other starts, and found 10 paths, repeats included. 2 of the lowest paths were then tried in DFT. The record gives one that runs downhill from the gas if there is one, and otherwise the lowest, preferring those without side reactions. Each saddle has a negative curvature in DFT, and was followed down on both sides. A lower path, or another reaction altogether, may exist.", "zero_point_terms": "They are harmonic, from the vibrations of 9 atoms at and around the reacting bonds, with all the others held. Each is for r²SCAN+rVV10's own states, and needn't suit a method whose value is between others. DFT's are from central differences of 0.03 Å, which soften the turning of an X–H, so that a free H₂'s or HF's reads up to about 200i cm⁻¹. "}, "known_errors": ["This sort of step missed our check against measurements. Against a barrier that we estimated from the measured lifetime of SiH₃ on Si(001) and an assumed prefactor, with zero-point terms added and the lowest of our mechanisms, r²SCAN+rVV10 was 0.34 eV too low (36% of its size). On the same structures the error was 0.34 eV (37%) in HSE06-D3(BJ), 0.53 eV (56%) in rev-vdW-DF2, 0.40 eV (43%) in RPBE. These checks, and any counts of repeated searches, are from calculations in our DFT code, another code. On our DFT code's structures for 81 cases, VASP's barriers and energies differed from that code's by a mean 0.016 eV in r²SCAN+rVV10 (1.4% of their mean size), by 0.009 eV or less in HSE06-D3(BJ) and RPBE (under 1%), and by 0.031 eV in rev-vdW-DF2 (3%). In the 38 quickest of 64 cases that were repeated whole, r²SCAN+rVV10's values differed by a median 0.013 eV (1%). But three of those searches ended with another path or site, and had values up to fourfold, or 1.5 eV, apart.", "In 94 random steps of this kind, a second search with two to four times the tries found a path more than 0.1 eV lower, or one with no barrier, in 6, where barriers averaged 1.0 eV. Six slower ones hadn't ended, and neither search can find a mechanism that wasn't among its routes.", "In our DFT code, a finer k-mesh moved barriers and reaction energies by under 0.01 eV on average (under 1%), and by 0.17 eV at most.", "Energies are electronic ones, extrapolated to no smearing, with no zero-point, thermal or entropy terms and no spin–orbit coupling. They hold for this slab and coverage, and the slab's size wasn't varied for this case."], "reacting_bonds": {"site_and_mechanism": "the group's H moves to a surface Ge atom that is two bonds from its site", "bonds_to_form": ["H146–Ge15"], "bonds_to_break": ["C145–H146"]}, "outcome": "One saddle was found on the path.", "values": [{"quantity": "barrier", "definition": "The energy of the saddle less that of the surface before the step.", "eV": {"r²SCAN+rVV10": 2.62, "HSE06-D3(BJ)": 2.84, "rev-vdW-DF2": 2.54, "RPBE": 2.61}, "agreement": "The slab's 3 methods with dispersion span 0.30 eV, or 11% of r²SCAN+rVV10's value.", "zero_point_term_to_add_eV": {"r²SCAN+rVV10": -0.19}}, {"quantity": "reverse barrier", "definition": "The energy of the saddle less that of the path's end.", "eV": {"r²SCAN+rVV10": 1.4, "HSE06-D3(BJ)": 1.49, "rev-vdW-DF2": 1.28, "RPBE": 1.23}, "agreement": "The slab's 3 methods with dispersion span 0.21 eV, or 15% of r²SCAN+rVV10's value.", "zero_point_term_to_add_eV": {"r²SCAN+rVV10": -0.08}}, {"quantity": "reaction energy", "definition": "The energy of the path's end less that of the surface before the step. It's negative where the step releases energy. The product is the minimum in which this path ends, and may not be the lowest.", "eV": {"r²SCAN+rVV10": 1.23, "HSE06-D3(BJ)": 1.35, "rev-vdW-DF2": 1.26, "RPBE": 1.37}, "agreement": "The slab's 3 methods with dispersion agree on the sign, and span 0.12 eV, or 10% of r²SCAN+rVV10's value. RPBE, without dispersion, has the same sign as r²SCAN+rVV10.", "zero_point_term_to_add_eV": {"r²SCAN+rVV10": -0.1}}, {"quantity": "reaction energy to the lowest product found", "definition": "The same equation's energy, to the lowest product of a separate search over sites and conformers, which a learned potential proposed and DFT relaxed. No path to that product was calculated. This case's series take this value. Its route or site, before it relaxed: the group's H moves to a surface Ge atom that is two bonds from its site. In it Ge8 is bonded to H147, Si20, Si24 and Ge7; C145 is bonded to H146, Ge12 and Ge11; H147 is bonded to Ge8.", "eV": {"r²SCAN+rVV10": 1.08, "HSE06-D3(BJ)": 1.2, "rev-vdW-DF2": 1.12, "RPBE": 1.23}, "agreement": "The slab's 3 methods with dispersion agree on the sign, and span 0.12 eV, or 11% of r²SCAN+rVV10's value. RPBE, without dispersion, has the same sign as r²SCAN+rVV10."}], "rate_constants": {"about": "log₁₀ of rates in s⁻¹ over one saddle at one site, by harmonic transition-state theory. Each takes its method's energies, and r²SCAN+rVV10's quantum vibrations of the atoms that the zero-point terms cover, with those under 50 cm⁻¹ raised to that. The spread is that of the methods with dispersion. It isn't the whole error, since tunnelling, other paths, anharmonic motion and the other atoms' entropy are left out. None is given where a barrier is too low for the theory, or from a molecule that the method binds by under 3kT. They haven't been checked against measurements, and aren't rates of growth or etching.", "tables": [{"of": "From the surface before the step over the saddle.", "rates": [{"celsius": 400, "log10_per_second": {"r²SCAN+rVV10": -5.3, "HSE06-D3(BJ)": -6.9, "rev-vdW-DF2": -4.6, "RPBE": -5.1}, "spread_in_decades": 2.3}, {"celsius": 600, "log10_per_second": {"r²SCAN+rVV10": -1.0, "HSE06-D3(BJ)": -2.2, "rev-vdW-DF2": -0.5, "RPBE": -0.9}, "spread_in_decades": 1.7}, {"celsius": 800, "log10_per_second": {"r²SCAN+rVV10": 1.7, "HSE06-D3(BJ)": 0.7, "rev-vdW-DF2": 2.1, "RPBE": 1.8}, "spread_in_decades": 1.4}, {"celsius": 1000, "log10_per_second": {"r²SCAN+rVV10": 3.6, "HSE06-D3(BJ)": 2.7, "rev-vdW-DF2": 3.9, "RPBE": 3.7}, "spread_in_decades": 1.2}]}, {"of": "Backwards from the path's end over the saddle.", "rates": [{"celsius": 400, "log10_per_second": {"r²SCAN+rVV10": 3.3, "HSE06-D3(BJ)": 2.6, "rev-vdW-DF2": 4.2, "RPBE": 4.5}, "spread_in_decades": 1.6}, {"celsius": 600, "log10_per_second": {"r²SCAN+rVV10": 5.6, "HSE06-D3(BJ)": 5.1, "rev-vdW-DF2": 6.3, "RPBE": 6.5}, "spread_in_decades": 1.2}, {"celsius": 800, "log10_per_second": {"r²SCAN+rVV10": 7.1, "HSE06-D3(BJ)": 6.6, "rev-vdW-DF2": 7.6, "RPBE": 7.8}, "spread_in_decades": 1.0}, {"celsius": 1000, "log10_per_second": {"r²SCAN+rVV10": 8.1, "HSE06-D3(BJ)": 7.7, "rev-vdW-DF2": 8.5, "RPBE": 8.7}, "spread_in_decades": 0.8}]}]}, "notes": ["HSE06-D3(BJ)'s exact exchange is on VASP's coarser grid (PRECFOCK = Fast). "], "states": {"about": "All of these are r²SCAN+rVV10's, unless a key names another method. An atom's number is its place in the cell, and a bonded neighbour is any atom within about 1.3 times the sum of the covalent radii, which at a saddle can be a mere contact. Energies count from the surface before the step, with any arriving gas far away. An imaginary wavenumber is from DFT's curvature along a direction that the optimiser's model gave, so its size is roughly a lower limit. Stiff vibrations are the harmonic ones above 1300 cm⁻¹, of the atoms around the reacting bonds alone. A slab's gap and edges are those of the whole thin slab at its k-points, surface states and underside included, so they aren't the material's own. Those points omit Γ, so they can overstate even the slab's gap, and serve only to compare states. The dipole is the whole cell's, and is positive where its positive end is on top. Bader's charges are left out where their basins were doubtful, and on a slab with covalent bonds between like atoms, where their signs can mislead. Hirshfeld's are on another scale, and are usually several times smaller. ", "in_order": [{"state": "the surface before the step", "is": "a minimum", "energy_eV": 0.0, "lengths_Å": {"H146–Ge15": 3.55, "C145–H146": 1.09}, "stiff_vibrations_per_cm": [1353, 3068, 3146], "bonded_neighbours_Å": {"Ge15": "Si27 2.45, Si31 2.46, Ge16 2.52", "C145": "H146 1.09, H147 1.09, Ge11 1.91, Ge12 2.07", "H146": "C145 1.09"}, "hirshfeld_charges_e": {"Ge15": -0.07, "C145": -0.21, "H146": 0.04}, "gap_eV": {"r²SCAN+rVV10": 0.71, "HSE06-D3(BJ)": 1.03}, "band_edges_from_the_vacuum_eV": {"r²SCAN+rVV10": {"highest_filled": -5.06, "lowest_empty": -4.35}, "HSE06-D3(BJ)": {"highest_filled": -5.13, "lowest_empty": -4.1}}, "dipole_e_Å": 0.07}, {"state": "the path's start", "is": "a minimum", "energy_eV": 0.0, "lengths_Å": {"H146–Ge15": 3.5, "C145–H146": 1.09}}, {"state": "the saddle", "is": "a saddle", "energy_eV": 2.62, "lengths_Å": {"H146–Ge15": 1.64, "C145–H146": 2.1}, "angles_deg": {"C145–H146–Ge15": 128}, "imaginary_wavenumber_per_cm": 760, "stiff_vibrations_per_cm": [1498, 3081], "bonded_neighbours_Å": {"Ge15": "H146 1.64, Si27 2.38, Si31 2.45, Ge16 2.46", "C145": "H147 1.09, Ge11 1.87, Ge12 2.02", "H146": "Ge15 1.64"}, "hirshfeld_charges_e": {"Ge15": 0.03, "C145": -0.25, "H146": -0.03}, "gap_eV": {"r²SCAN+rVV10": 0.59, "HSE06-D3(BJ)": 0.89}, "dipole_e_Å": -0.03}, {"state": "the path's end", "is": "a minimum", "energy_eV": 1.23, "lengths_Å": {"H146–Ge15": 1.54, "C145–H146": 4.69}, "stiff_vibrations_per_cm": [2036, 3079], "bonded_neighbours_Å": {"Ge15": "H146 1.54, Si27 2.40, Si31 2.40, Ge16 2.56", "C145": "H147 1.09, Ge12 1.87, Ge11 1.87", "H146": "Ge15 1.54"}, "hirshfeld_charges_e": {"Ge15": 0.04, "C145": -0.25, "H146": -0.07}, "gap_eV": {"r²SCAN+rVV10": 0.71, "HSE06-D3(BJ)": 1.07}, "dipole_e_Å": -0.13}]}, "structures": {"about": "Positions in Å of the reacting groups and the atoms that hold them, with the vacuum along +z. The slab is periodic in its plane, so two bonded atoms may be printed a cell apart. The minima and saddles are r²SCAN+rVV10's.", "the path's start": "Ge11 8.25 7.68 14.85; Ge12 11.34 7.70 15.34; Ge15 8.17 11.54 15.43; Ge16 10.56 11.56 14.64; Si27 7.78 9.75 13.79; Si31 7.76 13.32 13.79; C145 9.50 7.71 16.29; H146 9.47 8.63 16.87; H147 9.48 6.83 16.93", "the saddle": "Ge11 8.23 7.70 14.93; Ge12 11.14 7.93 15.46; Ge15 8.39 11.32 15.14; Ge16 10.76 11.60 14.52; Si27 7.79 9.61 13.60; Si31 7.72 13.32 13.90; C145 9.34 8.31 16.30; H146 8.62 10.29 16.38; H147 9.33 7.79 17.26", "the path's end": "Ge11 8.11 7.68 14.86; Ge12 11.06 7.76 14.86; Ge15 8.52 11.57 15.11; Ge16 11.06 11.59 15.46; Si27 7.78 9.74 13.75; Si31 7.78 13.39 13.73; C145 9.60 7.33 15.92; H146 7.69 11.59 16.41; H147 9.61 6.30 16.30"}, "run_times": ["relaxations with the learned potential PET-MAD and D3(BJ) (147 atoms): 60 s on 8 vCPUs (AMD EPYC).", "r²SCAN+rVV10 relaxation in VASP, with the learned potential PET-MAD choosing the steps, 13 runs (147 to 149 atoms): 814 to 7,765 s each on 32 vCPUs (AMD EPYC, Intel Xeon).", "r²SCAN+rVV10 single point in VASP, after a rough start in RPBE, 10 runs (147 atoms): 2,080 to 4,065 s each on 32 vCPUs (AMD EPYC, Intel Xeon).", "search for the step's paths with the learned potential PET-MAD and D3(BJ) (147 atoms): 558 s on 16 vCPUs (AMD EPYC).", "r²SCAN+rVV10 search for saddles and their ends in VASP, with the learned potential PET-MAD choosing the steps (147 atoms): 9,460 s on 32 vCPUs (AMD EPYC).", "rev-vdW-DF2 single point in VASP, after a rough start in RPBE, 4 runs (147 atoms): 747 to 1,683 s each on 16 vCPUs (AMD EPYC, Intel Xeon).", "RPBE single point in VASP, after a rough start in RPBE, 4 runs (147 atoms): 509 to 1,148 s each on 16 vCPUs (AMD EPYC, Intel Xeon).", "HSE06-D3(BJ) single point in VASP, after a rough start in RPBE, 4 runs (147 atoms): 2,459 to 7,706 s each on 32 vCPUs (AMD EPYC, Intel Xeon).", "r²SCAN+rVV10 force constants by finite differences in VASP, 3 runs (147 atoms): 11,089 to 12,899 s each on 32 vCPUs (AMD EPYC, Intel Xeon).", "search for the lowest product with the learned potential PET-MAD and D3(BJ) (147 atoms): 300 s on 16 vCPUs (Intel Xeon)."]}